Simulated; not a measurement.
{"material": "amorphous SiO₂/largely crystalline HfO₂ with an oxide layer of 75% V and 25% Sn", "family": "dipole layers between amorphous silica and largely crystalline hafnia", "design": {"dopant": "Sn", "codopant": "V", "share": 75}, "added_cations_1e14_per_cm2": {"Sn": 1.81, "V": 5.44}, "method": "Learned potentials made this structure. NEP89 quenched the two films, and PET-MAD relaxed them, and then, with every mass set to 25 u, melted the middle of the stack at 5000 K, held it at 3200 K for 4.5 ps, cooled it to 1400 K in 9 ps and then to 100 K, and relaxed it. r²SCAN at 500 eV (PAW, Γ point, dipole correction) then relaxed it for up to 12 steps, towards 0.12 eV/Å. Atoms tagged 0 stayed where the potentials put them, and those tagged 2 moved as one body. The undoped stacks' and crystalline oxides' values were calculated beforehand in the DFT code, with the same PAW files. A threshold shift is the vacuum step of a blank, which is the same stack with a layer of HfO₂, less this stack's.", "check_against_measurements": "This method missed its check: for six elements, differences between mean shifts were 0.32 V off, where 0.25 was allowed and predicting no change gives 0.44. That supports a large change's direction, and not its size. The other quantities are unchecked. No measured shift was compared for Sn. No measured shift was compared for V.", "limits": "There is no silicon channel, gate metal or fixed charge, and the layer was put at the interface by hand. The potentials have no explicit long-range electrostatics. PET-MAD's energies favour large dipoles more than r²SCAN's do, so it probably exaggerates differences between layers. The slab's free faces can set its gap. The melt's height is fixed by an assumed volume for each oxide, which the added thickness mostly repeats.", "note": "This is one small glass. Its step scatters from glass to glass by 0.6 to 1.2 V, depending on the layer, so only the mean of many is a prediction. A state's shares are as the DFT code divides it among the atoms, and another division would give other shares.", "zero_of_the_shifts": "The blank only adds HfO₂ to HfO₂, which should shift nothing, yet its vacuum step lies 0.26 ± 0.05 V from that of the stack with no layer, for an unknown cause. So the zero of these shifts is unsure by about that much, and those from the blank were mostly more negative than the measured ones. This layer's mean shift is negative from the blank and positive from the stack with no layer, so the calculation doesn't show which way it moves a threshold.", "threshold_shift_of_all_cells_V": {"mean": -0.144, "standard_error": 0.078, "cells": 119, "mean_from_the_stack_with_no_layer": 0.134}, "r2SCAN": {"vacuum_step_hafnia_less_silica_eV": -1.302, "slab_gap_eV": 2.102, "highest_filled_state_shares": {"Si": 0.01, "O": 0.95, "Hf": 0.04, "Sn": 0.0, "V": 0.0}, "lowest_empty_state_shares": {"Si": 0.01, "O": 0.27, "Hf": 0.0, "Sn": 0.0, "V": 0.71}, "threshold_shift_V": -0.102, "largest_force_left_eV_per_angstrom": 0.534, "dopants": {"Sn": {"effective_coordination_number": 4.45, "oxygen_bond_angstrom": 2.005, "share_of_its_oxygens_on_Si": 0.56, "share_of_its_oxygens_on_Hf": 0.33}, "V": {"effective_coordination_number": 3.7, "oxygen_bond_angstrom": 1.729, "share_of_its_oxygens_on_Si": 0.17, "share_of_its_oxygens_on_Hf": 0.65}}, "Si_O_Si_bridges": 43, "oxygens_on_one_Si": 10, "O_O_bonds": 0}, "structure_from_the_learned_potentials": {"cell_angstrom": [10.5, 10.5, 30.0], "elements": "Si O Si O O Si Si O Si O O O O Si O Si O O O O Si O Si O O Si Si Si O O O O Si O O Si O O O Si O O O Si O Si O O O O O O O Si Si O O O O O O O Si Si Si O Si O O Si O O O Hf O O O Hf Hf O Hf O O O O O O O O O O Hf O O O Hf O O O Hf O O O O O Hf O O O Hf O Hf O Hf Hf O Hf O O O O O Hf Hf O Hf Hf O O O Hf O Hf Hf O O Hf O O O Hf O Hf Hf O Sn V O O O O O O O Sn O V O V V V O O O O O O V O O O", "tags": "000011000110111111111010000111101010110101001101010011001110000000001100122111212212122122211111112122112221221221221211122211112212211221222111111111111111111111111111111", "positions_angstrom": [[4.75, 7.036, 8.754], [2.42, 5.132, 6.008], [0.911, 1.338, 6.273], [9.968, 1.146, 5.504], [2.5, 3.418, 13.11], [7.223, 8.432, 12.614], [4.015, 5.354, 6.386], [6.361, 6.863, 8.964], [9.177, 10.267, 5.937], [8.449, 7.736, 13.403], [0.982, 2.54, 15.381], [8.077, 5.046, 8.107], [0.225, 2.891, 11.756], [3.892, 1.25, 10.61], [6.381, 7.366, 11.73], [9.824, 6.985, 13.788], [2.158, 4.375, 10.709], [9.988, 5.615, 12.967], [4.305, 0.954, 9.087], [1.798, 8.876, 9.854], [1.431, 4.844, 9.376], [4.184, 5.686, 7.995], [3.2, 8.771, 10.739], [8.884, 2.545, 8.219], [4.571, 6.675, 5.598], [6.017, 2.934, 6.361], [1.333, 4.062, 6.602], [6.08, 3.529, 11.506], [2.881, 8.137, 12.2], [4.974, 2.409, 11.049], [3.888, 10.18, 11.141], [9.097, 10.41, 7.577], [7.277, 2.268, 13.692], [2.568, 8.235, 5.617], [5.672, 5.007, 10.907], [8.727, 3.839, 7.246], [7.84, 9.474, 11.519], [6.84, 0.903, 9.977], [7.56, 3.459, 6.156], [9.109, 5.829, 9.25], [10.188, 4.301, 6.609], [8.187, 5.953, 10.577], [1.618, 2.688, 5.767], [0.97, 7.788, 8.97], [1.801, 6.396, 9.098], [8.028, 0.519, 11.018], [4.386, 8.223, 7.694], [7.807, 1.256, 12.466], [6.209, 0.022, 7.613], [9.379, 0.741, 10.057], [0.701, 8.116, 7.435], [10.209, 9.089, 5.417], [10.295, 4.754, 9.566], [1.824, 3.121, 11.704], [6.171, 10.5, 5.983], [0.667, 1.459, 7.873], [9.897, 7.28, 9.271], [6.106, 3.292, 13.114], [4.126, 7.597, 10.124], [5.818, 1.536, 5.522], [7.659, 10.104, 5.407], [1.819, 3.884, 8.123], [4.148, 8.184, 6.071], [5.887, 1.155, 8.723], [1.2, 8.951, 6.131], [4.926, 4.071, 5.969], [9.696, 1.158, 8.463], [5.078, 9.391, 5.482], [8.561, 3.216, 13.979], [6.604, 6.302, 10.541], [1.77, 10.483, 6.143], [5.759, 2.565, 7.932], [6.644, 5.962, 18.963], [4.271, 2.463, 24.169], [0.271, 9.467, 22.58], [6.715, 4.152, 20.842], [1.997, 10.362, 13.628], [5.133, 9.358, 20.477], [6.937, 7.713, 23.066], [0.319, 9.645, 15.745], [4.274, 5.962, 24.167], [3.128, 0.714, 24.59], [9.477, 7.778, 20.664], [5.57, 7.712, 24.538], [4.202, 4.232, 20.474], [0.273, 5.965, 22.58], [5.521, 9.466, 22.582], [1.512, 7.738, 17.237], [0.318, 4.213, 24.535], [8.047, 2.463, 22.777], [8.049, 5.963, 22.775], [4.516, 5.43, 16.733], [6.658, 7.738, 20.914], [9.227, 8.189, 17.627], [2.116, 0.641, 17.4], [5.215, 5.981, 20.418], [8.51, 9.76, 19.61], [7.94, 0.489, 17.38], [8.377, 4.213, 24.588], [0.068, 5.959, 20.519], [5.518, 2.464, 22.581], [3.129, 7.714, 24.589], [5.457, 7.382, 16.172], [1.309, 0.802, 20.981], [0.268, 2.462, 22.577], [9.523, 2.462, 24.165], [3.127, 4.214, 24.593], [0.873, 2.689, 19.114], [5.569, 4.212, 24.538], [9.525, 9.462, 24.168], [3.658, 9.382, 18.995], [9.522, 5.962, 24.165], [0.321, 0.714, 24.537], [2.64, 3.629, 15.077], [1.686, 4.213, 23.064], [2.799, 9.464, 22.778], [2.562, 4.181, 19.15], [5.521, 5.963, 22.581], [5.536, 3.789, 16.669], [9.047, 5.909, 19.094], [1.424, 4.218, 21.001], [8.379, 0.715, 24.592], [4.273, 9.464, 24.167], [6.936, 0.713, 23.067], [1.344, 5.875, 19.028], [10.252, 9.756, 20.59], [8.003, 7.726, 19.263], [4.078, 7.62, 20.691], [2.796, 2.464, 22.779], [2.8, 5.962, 22.778], [2.506, 0.529, 19.306], [5.569, 0.715, 24.539], [1.686, 0.713, 23.063], [2.446, 7.7, 19.214], [1.48, 7.529, 20.977], [8.048, 9.464, 22.784], [1.688, 7.713, 23.064], [9.469, 1.324, 20.477], [8.379, 7.71, 24.592], [0.32, 7.715, 24.536], [6.935, 4.213, 23.064], [9.412, 4.052, 20.612], [1.657, 0.77, 15.594], [5.107, 2.248, 20.376], [6.332, 9.169, 18.719], [9.199, 3.953, 12.282], [0.03, 2.607, 20.581], [1.08, 9.408, 19.228], [3.64, 5.373, 15.017], [5.795, 1.471, 18.43], [3.471, 2.328, 19.131], [0.599, 7.965, 13.426], [10.016, 6.874, 15.396], [6.154, 8.913, 13.784], [5.401, 1.81, 16.414], [2.835, 4.222, 17.137], [2.145, 8.718, 13.626], [7.676, 3.437, 11.065], [7.213, 0.214, 18.758], [0.038, 8.151, 16.558], [5.104, 8.722, 15.234], [5.151, 10.11, 16.138], [7.844, 3.408, 18.424], [4.055, 0.594, 20.832], [3.891, 6.096, 18.659], [6.582, 0.707, 20.722], [3.343, 8.436, 14.868], [7.884, 4.549, 19.502], [2.43, 1.796, 10.959], [3.606, 1.885, 15.441], [6.701, 1.497, 14.962]]}, "structure_after_r2SCAN": {"cell_angstrom": [10.5, 10.5, 30.0], "elements": "Si O Si O O Si Si O Si O O O O Si O Si O O O O Si O Si O O Si Si Si O O O O Si O O Si O O O Si O O O Si O Si O O O O O O O Si Si O O O O O O O Si Si Si O Si O O Si O O O Hf O O O Hf Hf O Hf O O O O O O O O O O Hf O O O Hf O O O Hf O O O O O Hf O O O Hf O Hf O Hf Hf O Hf O O O O O Hf Hf O Hf Hf O O O Hf O Hf Hf O O Hf O O O Hf O Hf Hf O Sn V O O O O O O O Sn O V O V V V O O O O O O V O O O", "tags": "000011000110111111111010000111101010110101001101010011001110000000001100122111212212122122211111112122112221221221221211122211112212211221222111111111111111111111111111111", "positions_angstrom": [[4.75, 7.036, 8.754], [2.42, 5.132, 6.008], [0.911, 1.338, 6.273], [9.968, 1.146, 5.504], [2.49, 3.224, 12.99], [7.258, 8.391, 12.57], [4.015, 5.354, 6.386], [6.361, 6.863, 8.964], [9.177, 10.267, 5.937], [8.351, 7.514, 13.411], [1.298, 2.211, 15.329], [8.077, 5.046, 8.107], [0.195, 2.816, 11.596], [3.866, 1.186, 10.557], [6.367, 7.38, 11.673], [9.882, 6.951, 13.428], [2.145, 4.352, 10.694], [10.134, 5.672, 12.504], [4.313, 0.896, 9.047], [1.792, 8.855, 9.865], [1.423, 4.839, 9.373], [4.184, 5.686, 7.995], [3.177, 8.716, 10.789], [8.884, 2.545, 8.219], [4.571, 6.675, 5.598], [6.017, 2.934, 6.361], [1.333, 4.062, 6.602], [6.063, 3.468, 11.425], [2.788, 8.095, 12.238], [4.926, 2.369, 11.004], [3.881, 10.136, 11.139], [9.097, 10.41, 7.577], [7.472, 2.338, 13.576], [2.568, 8.235, 5.617], [5.656, 4.982, 10.909], [8.727, 3.839, 7.246], [7.951, 9.429, 11.524], [6.839, 0.834, 9.977], [7.56, 3.459, 6.156], [9.093, 5.846, 9.226], [10.188, 4.301, 6.609], [8.164, 5.905, 10.56], [1.618, 2.688, 5.767], [0.97, 7.788, 8.97], [1.776, 6.384, 9.076], [8.074, 0.476, 10.988], [4.386, 8.223, 7.694], [7.95, 1.26, 12.408], [6.209, 0.022, 7.613], [9.404, 0.716, 10.029], [0.701, 8.116, 7.435], [10.209, 9.089, 5.417], [10.269, 4.755, 9.59], [1.79, 3.022, 11.583], [6.171, 10.5, 5.983], [0.667, 1.459, 7.873], [9.879, 7.282, 9.255], [6.168, 3.205, 13.026], [4.103, 7.562, 10.129], [5.818, 1.536, 5.522], [7.659, 10.104, 5.407], [1.819, 3.884, 8.123], [4.148, 8.184, 6.071], [5.887, 1.155, 8.723], [1.2, 8.951, 6.131], [4.926, 4.071, 5.969], [9.696, 1.158, 8.463], [5.078, 9.391, 5.482], [8.659, 3.431, 13.696], [6.575, 6.275, 10.532], [1.77, 10.483, 6.143], [5.759, 2.565, 7.932], [7.016, 5.664, 18.713], [4.574, 2.126, 23.905], [0.573, 9.13, 22.317], [7.068, 3.761, 20.52], [1.732, 10.471, 13.115], [5.483, 9.082, 20.224], [7.24, 7.376, 22.802], [0.921, 9.202, 15.292], [4.576, 5.625, 23.904], [3.43, 0.377, 24.327], [9.761, 7.402, 20.421], [5.872, 7.375, 24.275], [4.528, 3.941, 20.188], [0.576, 5.628, 22.317], [5.824, 9.129, 22.319], [1.94, 7.281, 16.925], [0.621, 3.876, 24.272], [8.35, 2.126, 22.514], [8.352, 5.626, 22.512], [4.698, 5.362, 16.445], [6.976, 7.418, 20.629], [9.692, 7.833, 17.312], [2.52, 0.271, 17.147], [5.535, 5.71, 20.137], [8.925, 9.409, 19.32], [8.361, 0.092, 17.098], [8.68, 3.876, 24.325], [0.4, 5.619, 20.253], [5.821, 2.127, 22.318], [3.432, 7.377, 24.326], [5.286, 7.418, 15.881], [1.647, 0.398, 20.729], [0.57, 2.125, 22.314], [9.825, 2.125, 23.902], [3.429, 3.877, 24.33], [1.342, 2.247, 18.908], [5.871, 3.875, 24.274], [9.828, 9.125, 23.905], [4.017, 9.099, 18.775], [9.825, 5.625, 23.902], [0.624, 0.377, 24.274], [2.784, 3.492, 14.915], [1.988, 3.876, 22.801], [3.102, 9.127, 22.515], [2.885, 3.792, 18.924], [5.824, 5.626, 22.317], [5.78, 3.748, 16.543], [9.42, 5.585, 18.8], [1.737, 3.876, 20.744], [8.682, 0.378, 24.329], [4.576, 9.127, 23.904], [7.238, 0.376, 22.804], [1.761, 5.575, 18.858], [10.674, 9.307, 20.298], [8.358, 7.405, 18.99], [4.384, 7.335, 20.505], [3.099, 2.127, 22.516], [3.103, 5.625, 22.515], [2.861, 0.275, 19.056], [5.872, 0.378, 24.276], [1.988, 0.376, 22.8], [2.818, 7.422, 18.998], [1.72, 7.339, 20.705], [8.35, 9.127, 22.521], [1.99, 7.376, 22.801], [9.816, 0.986, 20.21], [8.681, 7.374, 24.328], [0.623, 7.378, 24.273], [7.238, 3.876, 22.801], [9.763, 3.685, 20.281], [2.217, 0.546, 15.357], [5.526, 1.967, 20.102], [6.696, 8.88, 18.451], [9.222, 4.026, 11.914], [0.357, 2.249, 20.342], [1.446, 9.094, 18.856], [3.815, 5.207, 14.749], [6.346, 1.289, 18.23], [3.961, 2.02, 18.718], [0.307, 8.218, 12.908], [10.47, 6.665, 14.95], [6.221, 9.023, 13.67], [5.701, 1.777, 16.307], [3.073, 4.101, 16.93], [1.823, 8.906, 13.457], [7.612, 3.358, 10.869], [7.624, -0.108, 18.476], [0.496, 7.757, 16.249], [5.13, 8.89, 15.072], [5.455, 10.169, 16.098], [8.217, 3.187, 18.028], [4.405, 0.344, 20.548], [4.298, 5.957, 18.412], [6.933, 0.349, 20.499], [3.446, 9.162, 14.575], [8.222, 4.247, 19.182], [2.385, 1.734, 10.784], [3.938, 1.831, 15.22], [7.096, 1.605, 14.941]]}, "run_times": ["melt and quench of 2 cells with the learned potential PET-MAD, 64 runs (171 atoms): 2,137 to 6,844 s each on 4 vCPUs (AMD EPYC, Intel Xeon).", "r²SCAN relaxation, 128 runs (171 atoms): 112 to 1,856 s each on 16 vCPUs (AMD EPYC, Intel Xeon).", "HSE06 single point, 4 runs (171 atoms): 634 to 1,281 s each on 16 vCPUs (AMD EPYC, Intel Xeon)."]}